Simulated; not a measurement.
{"formula": "ZnCoF5", "space_group": "P2_1/c", "property": "electric field gradients and quadrupole couplings", "method": {"name": "r²SCAN+U (U = 2.3 eV on Co)", "program": "dft", "known_error": "In our tests on 74 crystals, none a known magnet or with a U, 83 quadrupole couplings lay typically 10% from the measured ones, but small ones can be far off, and in four salts with nearly degenerate d orbitals Fe's Mössbauer splittings were mostly 1.6 to 3 times too large."}, "notes": ["The gradients are for atoms at rest. Vzz is the tensor's principal value of largest size. A coupling is the size of eQVzz/h, for the isotope's tabulated quadrupole moment Q (Stone, IAEA, INDC(NDS)-0833, 2021). A site's number counts its element's sites in the structure's order.", "The gradients are those of the magnetic state, whose order, uneven filling of the orbitals or slight distortion can give a site a gradient or an asymmetry that the structure's symmetry forbids. Where it makes a site's atoms differ, the largest is given. An NQR line leaves out the hyperfine field of that order, which would split it.", "The remaining notes are on the crystal's structure and ground state.", "In our tests on five chlorides and bromides, the gap in r²SCAN with a U was up to 1.5 eV too narrow. We have tested no fluoride, whose gap may be several eV too narrow.", "r²SCAN+U can choose the wrong magnetic order, or give one to a crystal that really has none."], "caution": "The crystal's structure or ground state is in some doubt; see the notes after the results.", "structure": {"cell": {"a": 5.034, "b": 9.684, "c": 7.316, "beta": 111.18}, "sites": [["Zn", "4e", -0.0208, -0.0094, 0.2222], ["Co", "4e", 0.4211, 0.2484, 0.0871], ["F", "4e", 0.0976, 0.1183, 0.0427], ["F", "4e", 0.2338, 0.6522, 0.861], ["F", "4e", 0.1832, 0.109, 0.4637], ["F", "4e", 0.3612, 0.5944, 0.2999], ["F", "4e", 0.3886, 0.1814, 0.8276]], "relaxed_in": "r²SCAN+U (U = 2.3 eV on Co)", "starting_structure": "a calculated one from the Alexandria database"}, "values": {"sites": {"Zn": {"Vzz_1e21_V_per_m2": -5.25, "asymmetry": 0.71, "isotope": "67Zn", "quadrupole_coupling_size_MHz": 15.5, "highest_NQR_line_MHz": 4.3}, "Co": {"Vzz_1e21_V_per_m2": 18.5, "asymmetry": 0.17, "Vzz_axis": "towards a neighbouring F", "isotope": "59Co", "quadrupole_coupling_size_MHz": 188, "highest_NQR_line_MHz": 40.1}, "F1": {"Vzz_1e21_V_per_m2": -7.63, "asymmetry": 0.75}, "F2": {"Vzz_1e21_V_per_m2": 13.6, "asymmetry": 0.17}, "F3": {"Vzz_1e21_V_per_m2": 11.5, "asymmetry": 0.21}, "F4": {"Vzz_1e21_V_per_m2": 12.2, "asymmetry": 0.29}, "F5": {"Vzz_1e21_V_per_m2": 10.3, "asymmetry": 0.64}}}, "ground_state": {"method": "r²SCAN+U", "program": "dft", "energy_above_hull_meV_per_atom": 40, "magnetic_order": "antiferromagnetic"}, "notes_on_the_results": {"notes": ["By Löwdin's projections, Co's d orbitals hold 6.69 electrons, and dxy + dx²−y² − (dxz + dyz)/2 − dz² is +0.75, with z along the axis of Vzz. These counts move charge from anions to cations, so they compare only between sites with like neighbours, and to about 0.03 electron. A positive imbalance makes Vzz more positive, but uneven p orbitals, which aren't counted, often outweigh it.", "The remaining notes are on the crystal's structure and ground state.", "Another structure of this formula, one from the Materials Project in space group P-1, lies 7 meV per atom below the crystal.", "The electrons with a U may settle in several states, and this is the lowest that a search found in this cell."]}, "run_times": {"this_property": ["r²SCAN+U single point with electric field gradients (28 atoms, 120 k-points, spin-polarised): 2.2 min on 16 vCPUs (Intel Xeon).", "r²SCAN+U single point (28 atoms, 120 k-points, spin-polarised): 2.8 min on 16 vCPUs (Intel Xeon).", "Together these used 80 vCPU-minutes."]}}